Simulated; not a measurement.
{"formula": "SmScO3", "space_group": "Pnma", "property": "relaxed structure and ground state", "method": {"name": "MS2", "program": "VASP 6.6.1", "in_general": "The crystal is relaxed with density functional theory in VASP, a plane-wave PAW code, using MS2, a meta-GGA functional, with spin. DFT starts from a learned potential's guess (PET-MAD or PET-OMat) where that lies near the starting structure, and from the starting structure too where the guess goes far. A few collinear magnetic orders are tried wherever a moment survives, and the relaxation keeps the starting symmetry unless such an order lowers it. All this is at 0 K, for perfectly ordered crystals, without zero-point energy, spin–orbit coupling, a Hubbard U or long-range dispersion forces. VASP gives the energies, forces and stresses, and our own optimiser moves the atoms and the cell, with the stress corrected for the finite cutoff. In our tests, runs on one structure settled in states up to 0.17 eV per atom apart, and volumes were up to 8% too small.", "caveats": ["Sm's empty 4f level may really lie below the conduction band, and narrow the gap.", "Holding 4f in the core can leave false steps in formation energy against La and Lu, which keep it in the valence. We haven't measured them in MS2. A frozen 4f shell overstates the lanthanides' contraction. In our r²SCAN tests against measured cells, insulators' volumes were typically 2% too large with Pr or Nd and 1 to 2% too small with Dy to Tm, against 0.5% too large with Y, La or Lu.", "Our PAW files hold the 4f electrons of Sm in the core, as those of a trivalent ion, so its 4f moments and levels are left out unless a method treats that shell by name."]}, "notes": ["Sm is calculated as trivalent, with its 4f electrons held in the core, so their moment and levels are left out.", "Holding 4f in the core can leave false steps in formation energy against La and Lu, which keep it in the valence. We haven't measured them in MS2. A frozen 4f shell overstates the lanthanides' contraction. In our r²SCAN tests against measured cells, insulators' volumes were typically 2% too large with Pr or Nd and 1 to 2% too small with Dy to Tm, against 0.5% too large with Y, La or Lu. Sm's empty 4f level may really lie below the conduction band, and narrow the gap."], "structure": {"cell": {"a": 5.749, "b": 7.966, "c": 5.498}, "sites": [["Sm", "4c", 0.0579, 0.25, 0.4824], ["Sc", "4a", 0, 0, 0], ["O", "4c", 0.4529, 0.25, 0.6188], ["O", "8d", 0.1971, 0.5626, 0.6953]], "relaxed_in": "MS2", "starting_structure": "a measured one from the Crystallography Open Database", "before_relaxation": {"space_group": "Pnma", "cell": {"a": 5.762, "b": 7.967, "c": 5.534}, "sites": [["Sm", "4c", 0.0569, 0.25, 0.4854], ["Sc", "4a", 0, 0, 0], ["O", "4c", 0.4512, 0.25, 0.6118], ["O", "8d", 0.1944, 0.5606, 0.6986]]}}, "values": {"volume_Å3_per_atom": 12.59, "density_g_per_cm3": 6.42, "formation_energy_eV_per_atom": -3.612, "band_gap_eV": 4.92, "least_direct_gap_eV": 4.92, "magnetic_order_without_4f_moments": "none"}, "measured": ["Measured at an unlisted temperature: a = 5.762 Å, b = 7.967 Å and c = 5.534 Å (Liferovich and Mitchell, Journal of Solid State Chemistry 177, 2188, 2004; COD 1532830). The relaxed volume is 0.9% smaller. In the measured cell, the relaxed fractional coordinates put every atom within 0.04 Å of its measured place."], "notes_on_the_results": {"notes": ["Relaxed SmScO₃: space group Pnma, 20 atoms in the primitive cell, 12.59 Å³ per atom, 6.42 g/cm³", "Neighbours: Sm has 8 O at 2.27 to 2.87 Å [1 more O at 3.36 Å]. Sc has 6 O (2 at 2.08 and 4 at 2.11 Å) [ScO₆ octahedron]. O1 has 2 Sc at 2.11 Å and 2 Sm at 2.27 and 2.39 Å. O2 has 2 Sc at 2.08 and 2.11 Å and 3 Sm (1 at 2.31, 1 at 2.59 and 1 at 2.87 Å). The shortest Sm–Sc distance is 3.23 Å, Sm–Sm 3.85 Å and Sc–Sc 3.98 Å.", "Formation energy: −3.612 eV per atom, from rhombohedral Sm (space group R-3m), hcp Sc (space group P6_3/mmc, ferromagnetic in MS2, unlike the real metal) and O₂ molecules.", "Magnetism: no moments survive from a start with parallel spins. Sm's 4f moment is left out, since its 4f electrons are held in the core.", "Band gap (MS2): 4.92 eV, direct, at Γ."]}, "run_times": {"this_calculation": ["VASP, MS2 single point, 2 runs (20 atoms): 5.2 min (24 k-points, spin-polarised, light settings) and 6.4 min (90 k-points) on 4 vCPUs (Intel Xeon).", "The learned potential PET-OMat, finite-difference Hessian to precondition DFT's relaxation (20 atoms): 8 s on 4 vCPUs (Intel Xeon).", "VASP, MS2 relaxation (20 atoms, 24 k-points, 3 steps): 2.8 min on 16 vCPUs (AMD EPYC).", "VASP, MS2 single point with band energies (20 atoms, 36 k-points, bands at 75 k-points): 10 min on 16 vCPUs (AMD EPYC).", "Together these used 4.2 vCPU-hours."]}}